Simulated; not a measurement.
{"formula": "Sn", "space_group": "Fd-3m", "property": "the elastic constants, and the bulk, shear and Young's moduli", "method": {"name": "small strains, starting from the crystal as relaxed in BEEF-vdW", "program": "VASP 6.6.1", "run_in": "BEEF-vdW", "as_run": ["VASP strained the relaxed crystal, in BEEF-vdW."], "in_general": "The cell is strained slightly along each independent direction, its atoms are relaxed, and the elastic constants are read from the stresses, in the ground state's own method and magnetic order. The moduli are Hill's means for a dense polycrystal at 0 K. They say how a perfect crystal gives at first, and nothing of when it yields or breaks. Our DFT code, VASP or ABINIT gives the forces and stresses, and our own scripts fit the constants to them. Outside our DFT code they also relax the atoms, and they correct VASP's stress for its cutoff."}, "notes": ["VASP strained the relaxed crystal, in BEEF-vdW."], "structure": {"origin_choice": 2, "cell": {"a": 6.718}, "sites": [["Sn", "8a", 0.125, 0.125, 0.125]], "relaxed_in": "BEEF-vdW", "starting_structure": "a measured one from the Crystallography Open Database"}, "values": {"bulk_modulus_in_GPa": 33, "shear_modulus_in_GPa": 19, "Young's_modulus_in_GPa": 48}, "notes_on_the_results": {"notes": ["Elastic constants in GPa (atoms relaxed under strains of about 2%): C₁₁ = 50.6, C₁₂ = 23.6, C₄₄ = 24.3.", "A polycrystal, by Hill's mean: bulk modulus 32.6 GPa, shear modulus 19.2 GPa, Young's modulus 48.1 GPa, Poisson's ratio 0.25."]}, "run_times": {"this_calculation": ["The learned potential PET-OMat, finite-difference Hessian to precondition DFT's relaxation, 2 runs (2 atoms): 11 to 13 s each on 4 vCPUs (AMD EPYC).", "VASP, BEEF-vdW relaxation in a fixed cell for the elastic constants, 2 runs (2 atoms, 17×17×17 k-mesh, 2 steps): 3.5 to 3.6 min each on 16 vCPUs (Intel Xeon).", "Together these used 1.9 vCPU-hours."]}}